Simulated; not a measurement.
{"formula": "BaAgInSn2", "space_group": "I4mm", "property": "Mössbauer parameters", "of": {"nucleus": "119Sn"}, "method": {"name": "r²SCAN", "program": "dft", "known_error": "In our tests its isomer shifts missed 27 measured ones by 0.12 mm/s on average, and its splittings were typically a quarter off, and too large for tin(II)."}, "notes": ["The parameters are for atoms at rest. Velocities are for the γ ray of 23.87 keV. The splitting has the sign of eQVzz, for the excited level's tabulated quadrupole moment Q of −132 mb (Stone, IAEA, INDC(NDS)-0833, 2021).", "The isomer shift is against CaSnO₃ or SnO₂, from the density at the nucleus by a straight line that is fitted to the measured shifts of 27 sites. How well it ranks similar crystals hasn't been tested.", "Spin–orbit coupling is left out, which can move the gradients at and beside In and Sn. In our tests it moved some heavy elements' by next to nothing, and Bi's in Bi₂Se₃ by over half."], "values": {"sites": {"Sn": {"isomer_shift_mm_per_s": 2.34, "quadrupole_splitting_mm_per_s": 1.31, "Vzz_1e21_V_per_m2": -15.7, "asymmetry": 0.24, "Vzz_axis": "along c"}}}, "structure": {"cell": {"a": 4.949, "c": 11.728}, "sites": [["Ba", "2a", 0, 0, 0], ["Ag", "2a", 0, 0, 0.3735], ["In", "2a", 0, 0, 0.6064], ["Sn", "4b", 0, 0.5, 0.2547]], "relaxed_in": "r²SCAN", "starting_structure": "a calculated one from the Open Quantum Materials Database"}, "ground_state": {"method": "r²SCAN", "program": "dft", "energy_above_hull_meV_per_atom": 6, "magnetic_order": "none"}, "notes_on_the_results": {"notes": ["By Löwdin's projections, Sn's valence shell holds 1.50 s and 2.69 p electrons, of which the p orbital along the axis of Vzz holds 1.03 electrons, and the two across it 0.83 each on average. These counts move charge from anions to cations, so they compare only between sites with like neighbours, and to about 0.03 electron. In our tests an imbalance of under 0.2 electron followed the gradient poorly. In a few test crystals an s electron was worth about +3.6 mm/s of shift, and a p electron −0.4."]}, "run_times": {"this_property": ["r²SCAN single point with electric field gradients (5 atoms, 3,087 k-points): 16 s on 16 vCPUs (AMD EPYC).", "r²SCAN single point with electric field gradients (5 atoms, 1,600 k-points): 25 s on 4 vCPUs (AMD EPYC).", "r²SCAN single point (5 atoms, 600 k-points): 23 s on 4 vCPUs (AMD EPYC).", "Together these used 7.5 vCPU-minutes."]}}